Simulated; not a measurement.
{"formula": "AgCuSc2O4", "space_group": "P-6m2", "property": "band gap under pressure", "method": {"name": "r²SCAN, from cells of slightly less and more volume with the shape and atoms relaxed, at 0 K", "program": "dft", "known_error": "In our tests of r²SCAN on nine mostly stiff crystals without moments, the gap's dE/d ln V was on average 1.0 eV from the measured one and its dE/dP 7 meV per GPa, though a soft crystal's error per GPa can be many times that."}, "notes": ["The remaining notes are on the crystal's structure and ground state.", "r²SCAN binds monovalent Cu in oxides too weakly against divalent Cu and the metal, by about 0.1 eV for each Cu atom in our test against measurement. So it makes Cu₂O unstable against CuO and Cu, though the real one is stable.", "r²SCAN puts Cu's and Ag's filled d levels too high, so such a compound's gap is typically 0.8 to 1.5 eV too narrow, and can close."], "caution": "Some of these results are doubtful; see the notes after them.", "values": {"gap_slope_with_pressure_meV_per_GPa": 19.6, "gap_slope_with_log_volume_eV": -2.7, "least_direct_gap_slope_with_log_volume_eV": 0.06, "hydrostatic_bulk_modulus_GPa": 137}, "structure": {"cell": {"a": 3.21, "c": 11.877}, "sites": [["Ag", "1a", 0, 0, 0], ["Cu", "1d", "1/3", "2/3", 0.5], ["Sc", "2i", "2/3", "1/3", 0.2608], ["O", "2g", 0, 0, 0.1748], ["O", "2h", "1/3", "2/3", 0.3467]], "relaxed_in": "r²SCAN", "starting_structure": "a calculated one from the Open Quantum Materials Database"}, "ground_state": {"method": "r²SCAN", "program": "dft", "energy_above_hull_meV_per_atom": 59, "band_gap_eV": 2.01, "magnetic_order": "none"}, "notes_on_the_results": {"notes": ["With 2% less and more volume (steps of 0.02 in ln V), and the shape and atoms relaxed, the pressure changes by +2.86 and −2.64 GPa, which is a bulk modulus of 137 GPa. Each 1% of volume changes a by 0.42% and c by 0.16%.", "The r²SCAN gap changes by +54 meV when squeezed and by −54 meV when stretched, so dE/d ln V is −2.70 eV and dE/dP is 19.6 meV per GPa.", "The least direct gap changes by −4 meV when squeezed and by −2 meV when stretched, so its dE/d ln V is 0.06 eV and its dE/dP is −0.4 meV per GPa. The two sides differ, so that slope is rough.", "A slope of under 1 eV in the volume is within the method's error, so even its sign is unsure."]}, "run_times": {"this_property": ["r²SCAN relaxation in a fixed cell, 5 runs (8 atoms, 576 k-points): from 15 s (1 step) to 26 s (3 steps) on 4 vCPUs, summing to 1.7 min.", "r²SCAN single point with band energies, 3 runs (8 atoms, 98 k-points, bands at 45 k-points): 10 to 11 s each on 4 vCPUs (AMD EPYC), summing to 32 s.", "Together these used 8.8 vCPU-minutes."]}}